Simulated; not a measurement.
{"formula": "LaFe4B4", "space_group": "P4_2/n", "property": "altermagnetism and spin splitting", "method": {"name": "r²SCAN", "program": "dft", "known_error": "Its classing of a given order agreed with a second analysis for all 137 antiferromagnets in our tests, so it is as sure as the calculated order and structure."}, "notes": ["The remaining notes are on the crystal's structure and ground state.", "r²SCAN puts the magnetic metals Cr, Fe and Co too low in energy beside many of their compounds, so one that has been made can seem unstable, most of all where that element is among its competing phases.", "r²SCAN can give a metal moments that are too large, or that the real one lacks, and can choose the wrong order."], "structure": {"origin_choice": 2, "cell": {"a": 7.187, "c": 3.865}, "sites": [["La", "2a", 0.25, 0.25, 0.25], ["Fe", "8g", 0.1165, 0.6332, 0.1347], ["B", "8g", 0.0513, 0.9173, 0.1382]], "relaxed_in": "r²SCAN", "starting_structure": "a calculated one from the Alexandria database"}, "values": {"is_altermagnet": false, "largest_spin_moment_within_a_sphere_μB": 1.87, "best_other_order_less_best_altermagnet_meV_per_magnetic_atom": -88}, "ground_state": {"method": "r²SCAN", "program": "dft", "energy_above_hull_meV_per_atom": 69, "magnetic_order": "antiferromagnetic"}, "notes_on_the_results": {"notes": ["In the calculated order, spins are opposed in all of the Fe–Fe pairs at 2.55 Å and in half at 2.64 Å. The real crystal's pattern can be another.", "It isn't an altermagnet, since a translation takes one spin's atoms to the other's, which makes the two spins' bands the same at every k-point. Of the orders that were searched, the best altermagnet lies 88 meV per Fe higher. That compares the best order of each sort on the structure and k-points of the search's rougher runs, and so leaves out what each gains by relaxing."]}}